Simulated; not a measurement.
{"formula": "Sr4La2Bi3O2", "space_group": "I4/mmm", "property": "optical response and colour of a metal", "method": {"name": "r²SCAN+rVV10", "program": "dft", "known_error": "In our tests on 21 metals, its reflectance near 633 nm missed the measured one by 4 percentage points in the median, but by 19 to 28 in copper, TiN and AuAl₂, and in an earlier test by 38 in VN."}, "notes": ["The spectrum is that of independent particles, without local fields or spin–orbit coupling. The free electrons' damping isn't calculated, but taken as 0.1 eV. The transitions between bands are smeared by 0.1 eV, and their lifetimes, which would smooth peaks and dips, are left out.", "A reflectance is a flat surface's at normal incidence, and the colour is that of its mirror reflection in daylight. They and ε are means over polarisations. The film is free-standing and has that mean ε, and the sunlight is AM1.5G. The sphere is far smaller than the wavelength, and a value for a range is a mean over photon energy. The dip is the lowest clear local minimum from 390 to 750 nm, and its place is only rough.", "r²SCAN+rVV10 misplaces the f levels of La, so the transitions from or to them are unreliable.", "The lowest plasmon is taken as the first energy at which ε₁ rises through zero with an ε₂ under 2, or under 5 if that zero is sharp. The strongest peak of energy loss can lie far higher."], "values": {"unscreened_plasma_energy_of_free_electrons_eV": 2.03, "least_unscreened_plasma_energy_over_polarisations_eV": 0.19, "polarisation_of_plasmon_and_onset": "across c", "lowest_plasmon_eV": 0.85, "interband_onset_eV": null, "width_of_clear_window_above_plasmon_eV": 0.12, "reflectance_percent": {"450 nm": 35, "550 nm": 36, "633 nm": 31, "650 nm": 31}, "permittivity_at_633_nm": {"ε1": 12, "ε2": 3.8}, "dip_in_reflectance": {"wavelength_nm": 410, "reflectance_percent": 33}, "interband_ε2": {"0.5 eV": 4.4, "0.75 eV": 1.0, "1 eV": 0.79, "1.25 eV": 1.6, "1.5 eV": 1.2, "2 eV": 4.0, "3 eV": 8.2, "5 eV": 7.4}, "colour_CIELAB": {"L*": 65, "a*": -5, "b*": -1, "C*": 5}, "sunlight_absorbed_by_an_opaque_piece_percent": 70, "daylight_through_a_10_nm_film_percent": 45, "width_of_hyperbolic_range_eV": 0.46, "absorption_of_a_small_sphere_in_water_um2_per_um3": {"400 to 700 nm": 9.2, "700 to 1350 nm": 2.1}, "mean_interband_ε2_from_800_to_2500_nm": 1.5}, "structure": {"cell": {"a": 4.966, "c": 26.746}, "sites": [["Sr", "8g", 0, 0.5, 0.0846], ["La", "4e", 0, 0, 0.3067], ["Bi", "2a", 0, 0, 0], ["Bi", "4e", 0, 0, 0.1792], ["O", "4e", 0, 0, 0.3929]], "relaxed_in": "r²SCAN+rVV10", "starting_structure": "a calculated one from the Alexandria database"}, "ground_state": {"method": "r²SCAN+rVV10", "program": "dft", "energy_above_hull_meV_per_atom": 67, "magnetic_order": "none"}, "notes_on_the_results": {"notes": ["The free electrons' plasma energy is 2.03 eV (2.5 across c and 0.2 along c). The plasmon is given for light polarised across c, where the crystal conducts best. With the transitions between bands, the lowest plasmon lies at 0.85 eV, where that polarisation's ε₁ rises through zero and ε₂, with the free electrons' part, is 1.9. By axis, the lowest plasmons are: 0.85 eV across c and none under 8 eV (a zero at 5.62 eV is too damped) along c.", "Up to 8 eV, the mean ε₂ of the transitions between bands has local peaks of 10 at 2.6 eV and 9.7 at 3.6 eV. For light polarised across c, the ε₂ of the transitions between bands is already over 1 at 0.3 eV, the lowest energy that is looked at, so no onset is given. But it falls under 1 higher up. Counting only energies below 5 eV, it stays there longest from 1.31 eV, and that stretch ends at 1.53 eV. It stays under 1 from the plasmon up to 0.98 eV, which is a clear window of 0.12 eV.", "At 633 nm, depending on the polarisation, it reflects 29% across c and 35% along c, a contrast of 5 points by the unrounded values.", "Between 0.5 and 5 eV, a small sphere of it in water absorbs with its most prominent peak at 0.76 eV, where its cross-section for each volume is 19 μm² per μm³ and ε is −2.8 + 2.7i for the polarisation that absorbs most. By 5 eV that cross-section has risen further, to 62. The sphere's plasmon needs ε₁ near −3.5 and a small ε₂.", "From 0.3 eV, the lowest energy that is looked at, to 0.76 eV the crystal is hyperbolic: ε₁ is negative for one polarisation and positive for another, and in both larger in size than ε₂. The loss matters least at 0.36 eV, where ε is −35 + 14i across c and 14 + 4.4i along c. Its upper end is set by the negative ε₁, and just beyond it ε is −2.5 + 2.6i across c."]}, "run_times": {"this_property": ["r²SCAN+rVV10 single point with independent-particle optics (11 atoms, 243 k-points, 195 bands, k·p interpolation between the k-points): 2.6 min on 4 vCPUs (AMD EPYC)."]}}